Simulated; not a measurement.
{"formula": "GaTeS3", "space_group": "P2_1/c", "property": "refractive index and optical absorption", "method": {"name": "r²SCAN+rVV10 by independent particles, moved to HSE06's gap, without excitons, local fields, phonons or spin–orbit coupling", "program": "dft", "known_error": "In our tests on 54 crystals with direct gaps over 1.2 eV, it missed the refractive index measured below the gap by 3% on average, while Abbe numbers were about a quarter too high, and absorption near the edge was often only half the measured."}, "notes": ["Local fields would lower the index and the absorption most for light polarised perpendicular to its chains. If p, d or f levels of Te form a band edge, spin–orbit coupling mixes them, which can shrink the spread between polarisations.", "Coordinates of k are in the reciprocal axes of the conventional cell."], "caution": "Some of these results are doubtful; see the notes after them.", "values": {"refractive_index_at_long_wavelengths": 3.97, "electronic_permittivity": 18.1, "refractive_index_at_589_nm": 2.52, "refractive_index_at_589_nm_by_polarisation": {"at 51° from a": 1.49, "at 26° from c": 3.03, "along b": 3.02}, "birefringence_at_long_wavelengths": 3.284, "birefringence_at_589_nm": 1.536, "abbe_number": null, "onset_of_direct_absorption_at_1_per_μm_eV": 0.69, "onset_above_band_gap_eV": 0.02, "onset_of_direct_absorption_at_10_per_μm_eV": 0.71, "direct_absorption_at_589_nm_per_μm": 16, "efficiency_of_an_ideal_solar_cell_0.5_μm_thick_by_direct_absorption_percent": 22.3}, "structure": {"cell": {"a": 6.898, "b": 11.796, "c": 6.855, "beta": 115.7}, "sites": [["Ga", "4e", 0.0984, 0.2242, 0.4618], ["Te", "4e", 0.2452, 0.5154, 0.6811], ["S", "4e", 0.1262, 0.7401, 0.8815], ["S", "4e", 0.2479, 0.0468, 0.5145], ["S", "4e", 0.38, 0.1484, 0.0781]], "relaxed_in": "r²SCAN+rVV10", "starting_structure": "a calculated one from the Alexandria database"}, "ground_state": {"method": "r²SCAN+rVV10", "program": "dft", "energy_above_hull_meV_per_atom": 53, "magnetic_order": "none"}, "notes_on_the_results": {"notes": ["Every transition is moved up by 0.30 eV, which makes the least direct gap 0.69 eV, as in HSE06. That is also its band gap, to within 0.02 eV.", "The transition across r²SCAN+rVV10's least direct gap, at the zone-boundary point k = (0.5, 0.5, −0.5), is allowed: its Kane energy 2|p|²/m is 2.58 eV, as a mean over polarisations. Several states lie at each end, and the Kane energy is summed over those at one end.", "Some polarisation reaches 1 per μm at 0.69 eV, and at 0.84 eV all of them do, a spread of 0.16 eV. The first polarisation lies at 57° from a and the last at 29° from c, 88° apart.", "Up to 8 eV, the mean ε₂, smoothed by 0.1 eV, has peaks of 33 at 0.8 eV, 8.7 at 3.5 eV and 8.2 at 7.5 eV.", "Light of 589 nm lies above the direct gap, so the index there is the real part of a complex one, which we haven't tested and which can change fast with the wavelength. The mean index rises by 0.1884 from 656 to 486 nm, for an Abbe number of 8.0, which doesn't count, since the crystal absorbs at or near those wavelengths.", "The mean indices, the absorption, its onsets and the efficiency are from n and k averaged over the three principal polarisations, whose permittivities are the eigenvalues of the complex tensor. The electronic permittivity is the mean of those eigenvalues in the static limit, and so needn't be the mean index squared. At 589 nm the three polarisations have indices of 1.49, 3.02 and 3.03, and coefficients 4πk/λ of 38, 4.6 and 6.4 per μm. The onsets that are given for single polarisations are for linear ones, which needn't be these. Where the polarisations differ much, a real film or powder can be far from their mean, depending on its grains' size and orientation. Strong transitions at lower photon energies push at least one polarisation's ε₁ near or below zero there. Local fields and those transitions' lifetimes would move and weaken that resonance, so the values at this wavelength are only rough.", "Sunlight (AM1.5G) offers 61.1 mA/cm² above the band gap of 0.67 eV, of which a film 500 nm thick on a mirror, with no reflection at its front, absorbs 61.0. With only the radiative loss of a perfect absorber with that gap, a film's efficiency would be 22.3%.", "Spin–orbit coupling, which is left out, narrows the least direct gap by 0.07 eV, and may move the onsets by as much.", "The onsets share the error of HSE06's gap. In our tests on 27 semiconductors to which it gave under 1 eV, HSE06 missed the measured gap by 0.2 eV on average.", "The remaining notes are on the crystal's structure and ground state.", "In r²SCAN+rVV10, a gap as narrow as this crystal's is often half the real one, or less."]}, "run_times": {"this_property": ["HSE06 single point with band energies (20 atoms, 32 k-points, bands at 1 k-point): 28 s on 32 vCPUs (AMD EPYC).", "r²SCAN+rVV10 single point with independent-particle optics (20 atoms, 60 k-points, 30-point k-mesh for the optics, 186 bands, k·p interpolation between the k-points): 26 s on 16 vCPUs (AMD EPYC).", "r²SCAN+rVV10 single point with independent-particle optics (20 atoms, 60 k-points, 1 k-point for the optics, 26 empty bands): 22 s on 16 vCPUs (AMD EPYC).", "Together these used 28 vCPU-minutes."]}}